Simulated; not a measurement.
{"formula": "CaLa3Ag4", "space_group": "P4/mmm", "property": "plasma frequency and Fermi velocity", "method": {"name": "r²SCAN", "program": "The DFT code and BoltzTraP2 26.3.1", "known_error": "In our tests on 28 metals, its plasma frequencies missed the measured ones by 13% in the median and were mostly too high, most of all in the magnets Fe and FeSn, at 1.7 and 2.6 times the measured."}, "notes": ["BoltzTraP2 interpolated the bands from 1521 irreducible k-points. The sums over the Fermi surface are at 300 K, without spin–orbit coupling. The plasma frequency is Drude's, unscreened. All electrons are taken to have one mean free path λ, which isn't calculated. Correlations that make electrons heavier are left out."], "values": {"plasma_frequency_eV": 3.94, "rms_fermi_velocity_1e5_m_per_s": 4.45, "resistivity_times_mean_free_path_1e-16_ohm_m2": 14.8, "lowest_plasma_frequency_eV": 3.89, "highest_plasma_frequency_eV": 4.05, "resistivity_times_mean_free_path_along_best_axis_1e-16_ohm_m2": 13.4, "resistivity_times_mean_free_path_along_worst_axis_1e-16_ohm_m2": 15.6}, "structure": {"cell": {"a": 5.373, "c": 7.503}, "sites": [["Ca", "1a", 0, 0, 0], ["La", "1b", 0, 0, 0.5], ["La", "1c", 0.5, 0.5, 0], ["La", "1d", 0.5, 0.5, 0.5], ["Ag", "4i", 0, 0.5, 0.2476]], "relaxed_in": "r²SCAN", "starting_structure": "a calculated one from the Alexandria database"}, "ground_state": {"method": "r²SCAN", "program": "dft", "energy_above_hull_meV_per_atom": 11, "magnetic_order": "none"}, "notes_on_the_results": {"notes": ["The plasma frequency is 3.89 eV in the ab plane and 4.05 along c, with a root mean square of 3.94. On their own k-mesh, these sums have 0.81 states per eV and atom at the Fermi level.", "The resistivity times λ is 15.6 × 10⁻¹⁶ Ω m² in the ab plane and 13.4 along c, with a harmonic mean of 14.8."]}, "run_times": {"this_property": ["r²SCAN single point with band energies, 2 runs (8 atoms, 216 k-points): 28 s (bands at 48 k-points) and 38 s (bands at 100 k-points) on 4 vCPUs (AMD EPYC).", "r²SCAN single point with band energies, 8 runs (8 atoms, 216 k-points): from 17 s (bands at 761 k-points) to 24 s (bands at 320 k-points) on 16 vCPUs (AMD EPYC), summing to 2.9 min.", "BoltzTraP2, band interpolation and Boltzmann transport, 5 runs (8 atoms, 6 bands): from 4 s (48 irreducible k-points) to 24 s (1,521 irreducible k-points) on 4 vCPUs (AMD EPYC), summing to 40 s.", "Together these used 53 vCPU-minutes."]}}